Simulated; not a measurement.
{"formula": "BaCu2As2", "space_group": "P4/nmm", "property": "relaxed structure and formation energy", "method": {"name": "r²SCAN", "program": "dft", "known_error": "On compounds other than oxides and halides in our tests, it missed measured formation enthalpies by 0.06 eV per atom and volumes by 1.6% on average. Its competing phases and elements may have used any of our builds. Put on one zero, their energies agreed within 0.13 meV per atom in nine of ten, but about one magnetic run in fifty ended in another state."}, "notes": ["A learned potential took the relaxation's first steps, and DFT finished it. No distortion of lower symmetry was looked for, except any that an order of spins or orbitals brings, so the crystal may be unstable against one.", "The hull is built from a list of measured and predicted phases of these elements, in the same method. Most of those were relaxed by a learned potential and then loosely by DFT, which in a few left the potential's cell as it was.", "In our tests the cohesive energies of 22 transition metals missed by 0.4 eV per atom on average, and a compound carries its elements' errors in proportion.", "The states at the Fermi level are averaged over about 0.1 eV.", "A label such as Cu1 counts that element's sites, in the structure's order.", "The formation energy is relative to bcc Ba, fcc Cu and black As (not its usual form)."], "structure": {"origin_choice": 2, "cell": {"a": 4.439, "c": 10.106}, "sites": [["Ba", "2c", 0.25, 0.25, 0.2455], ["Cu", "2a", 0.75, 0.25, 0], ["Cu", "2c", 0.25, 0.25, 0.6173], ["As", "2b", 0.75, 0.25, 0.5], ["As", "2c", 0.25, 0.25, 0.8732]], "relaxed_in": "r²SCAN", "before_relaxation": {"source": "a calculated one from the Alexandria database", "space_group": "P4/nmm", "origin_choice": 2, "cell": {"a": 4.475, "c": 10.208}, "sites": [["Ba", "2c", 0.25, 0.25, 0.2463], ["Cu", "2a", 0.75, 0.25, 0], ["Cu", "2c", 0.25, 0.25, 0.6189], ["As", "2b", 0.75, 0.25, 0.5], ["As", "2c", 0.25, 0.25, 0.8737]]}}, "values": {"formation_energy_eV_per_atom": -0.604, "energy_above_hull_meV_per_atom": 18, "cohesive_energy_eV_per_atom": 3.72, "band_gap_eV": 0.0, "states_at_fermi_level_per_eV_per_atom": 0.35, "unenhanced_sommerfeld_coefficient_mJ_per_K2_per_mol_of_atoms": 0.83, "density_g_per_cm3": 6.91, "volume_Å3_per_atom": 19.91, "magnetic_order": "none", "dimensions_of_bonding": 3, "is_polar": false, "nearest_neighbours_Å": {"Cu–As": 2.52, "Ba–Cu": 3.33}, "neighbours": {"Ba": "8 Cu (4 at 3.33 and 4 at 3.43 Å) and 8 As (4 at 3.36 and 4 at 3.40 Å) [1 more As at 3.76 Å]", "Cu1": "4 As at 2.56 Å, 4 Cu at 3.14 Å and 4 Ba at 3.33 Å [CuAs₄ tetrahedron, angles 104 to 120°]", "Cu2": "5 As (4 at 2.52 and 1 at 2.59 Å) and 4 Ba at 3.43 Å [distorted CuAs₅ square pyramid]", "As1": "4 Cu at 2.52 Å and 4 Ba at 3.40 Å", "As2": "5 Cu (4 at 2.56 and 1 at 2.59 Å) and 4 Ba at 3.36 Å"}, "lowest_mixture_of_other_formulas": [{"formula": "Ba2Cu3As4", "space_group": "Ibam", "share_of_atoms": 0.9, "formation_energy_eV_per_atom": -0.692, "structure_is_by_analogy": true}, {"formula": "Cu", "share_of_atoms": 0.1}], "energy_above_that_mixture_meV_per_atom": 18}, "notes_on_the_results": {"notes": ["Through its 8 As, Ba shares faces with 4 Ba and 5 Cu, edges with 4 Ba and 4 Cu, and corners with 4 Ba and 12 Cu. Through its 4 As, Cu1 shares edges with 4 Ba and 4 Cu, and corners with 8 Ba and 8 Cu (Cu–As–Cu 120°). Through its 5 As, Cu2 shares faces with 5 Ba, edges with 4 Cu, and corners with 4 Ba and 8 Cu (Cu–As–Cu 120 to 124°).", "Another structure of this formula, one from the Materials Project in space group I4/mmm, lies 10 meV per atom below the crystal. That structure has a formation energy of −0.615 eV per atom and 20.8 Å³ per atom, and is listed with 5 atoms in its primitive cell. On its own mesh of k-points, that structure's gap is zero in r²SCAN. The Materials Project or the COD lists a sample in that space group.", "The relaxed crystal is itself among the listed phases, one built by analogy with a form of BaCu₂Sb₂.", "No lower state came from starting with parallel spins."]}, "run_times": {"relaxation_and_ground_state": ["The learned potential PET-MAD, first guess at the structure, which DFT may not use (10 atoms): 11 s on 4 vCPUs (AMD EPYC).", "r²SCAN single point, 5 runs (10 atoms): from 12 s (192 k-points, light settings) to 26 s (192 k-points, spin-polarised, light settings) on 4 vCPUs (Intel Xeon), summing to 1.7 min.", "r²SCAN relaxation, 2 runs (10 atoms, 5 steps): 10 s (196 k-points) and 17 s (432 k-points) on 16 vCPUs (Intel Xeon).", "r²SCAN single point with band energies (10 atoms, 256 k-points, bands at 115 k-points): 23 s on 16 vCPUs (Intel Xeon).", "Together these used 21 vCPU-minutes."]}}